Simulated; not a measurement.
{"formula": "Sc6FeS2", "space_group": "P-62m", "property": "plasma frequency and Fermi velocity", "method": {"name": "r²SCAN", "program": "The DFT code and BoltzTraP2 26.3.1", "known_error": "In our tests on 28 metals, its plasma frequencies missed the measured ones by 13% in the median and were mostly too high, most of all in the magnets Fe and FeSn, at 1.7 and 2.6 times the measured."}, "notes": ["BoltzTraP2 interpolated the bands from 273 irreducible k-points. The sums over the Fermi surface are at 300 K, without spin–orbit coupling. The plasma frequency is Drude's, unscreened. All electrons are taken to have one mean free path λ, which isn't calculated. Correlations that make electrons heavier are left out.", "These are the figures of the magnetic order that is given, and can change much with that order.", "The remaining notes are on the crystal's structure and ground state.", "r²SCAN can give a metal moments that are too large, or that the real one lacks, and can choose the wrong order."], "values": {"plasma_frequency_eV": 1.93, "rms_fermi_velocity_1e5_m_per_s": 1.79, "resistivity_times_mean_free_path_1e-16_ohm_m2": 27.0, "lowest_plasma_frequency_eV": 1.34, "highest_plasma_frequency_eV": 2.76, "resistivity_times_mean_free_path_along_best_axis_1e-16_ohm_m2": 14.1, "resistivity_times_mean_free_path_along_worst_axis_1e-16_ohm_m2": 49.7, "spin_polarisation_of_current_percent": 1}, "structure": {"cell": {"a": 7.241, "c": 3.7}, "sites": [["Sc", "3f", 0.4047, 0, 0], ["Sc", "3g", 0.7502, 0, 0.5], ["Fe", "1a", 0, 0, 0], ["S", "2d", "1/3", "2/3", 0.5]], "relaxed_in": "r²SCAN", "starting_structure": "a calculated one from the Alexandria database"}, "ground_state": {"method": "r²SCAN", "program": "dft", "energy_above_hull_meV_per_atom": 154, "magnetic_order": "ferromagnetic"}, "notes_on_the_results": {"notes": ["The plasma frequency is 1.34 eV in the ab plane and 2.76 along c, with a root mean square of 1.93.", "The resistivity times λ is 49.7 × 10⁻¹⁶ Ω m² in the ab plane and 14.1 along c, with a harmonic mean of 27.0.", "The mean plasma frequency is 1.37 eV for the majority spin and 1.36 eV for the minority spin, which add in squares. In these sums the two spins have 0.34 and 0.49 states per eV and atom, with root-mean-square velocities of 1.99 and 1.65 × 10⁵ m/s. With one relaxation time, the current's spin polarisation is 1%, in favour of the majority spin."]}, "run_times": {"this_property": ["r²SCAN single point with band energies, 5 runs (9 atoms, 624 k-points, spin-polarised): from 14 s (bands at 56 k-points) to 75 s (bands at 320 k-points) on 16 vCPUs, summing to 3.5 min.", "BoltzTraP2, band interpolation and Boltzmann transport, 3 runs (9 atoms): from 5 s (14 bands, 273 irreducible k-points) to 8 s (15 bands, 120 irreducible k-points) on 4 vCPUs (AMD EPYC), summing to 21 s.", "Together these used 58 vCPU-minutes."]}}